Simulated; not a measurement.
{"formula": "Ba2CoReO6", "space_group": "Fm-3m", "property": "electronic permittivity and Born charges", "method": {"name": "HSE06 perturbation theory, with the ions held, on the structure from r²SCAN+U (U = 2.3 eV on Co), in its magnetic order and averaged over that order's domains", "program": "dft", "known_error": "In our tests of HSE06 on 15 magnetic insulators, beside four in which it gave no value or didn't finish, the electronic permittivity was typically 6% from the measured one, and no crystal's mean error was much over 10%, except in two compounds of Eu, whose values were 20 and 51% too high, but no tested crystal had a moment on a 4d or 5d metal."}, "notes": ["The indices and the reflectance, at normal incidence, hold well below the gap and above the vibrations, and the polarisability is by Clausius and Mossotti's relation.", "Tensors have x along a and y in the plane of a and b, and a Born tensor is that of the atom at its site's listed position, with a row for each direction of the field.", "The structure's stability wasn't tested in HSE06.", "The values leave out spin–orbit coupling.", "The remaining notes are on the crystal's structure and ground state.", "The magnetic orders were compared without spin–orbit coupling, which is strong on Re, and can change which is lowest.", "r²SCAN+U can choose the wrong magnetic order, or give one to a crystal that really has none."], "caution": "Some of these results are doubtful; see the notes after them.", "structure": {"cell": {"a": 8.095}, "sites": [["Ba", "8c", 0.25, 0.25, 0.25], ["Co", "4a", 0, 0, 0], ["Re", "4b", 0.5, 0.5, 0.5], ["O", "24e", 0.2625, 0, 0]], "relaxed_in": "r²SCAN+U (U = 2.3 eV on Co)", "starting_structure": "a calculated one from the Materials Project"}, "values": {"electronic_permittivity": 5.5, "refractive_index": 2.35, "principal_refractive_indices": [2.346, 2.346, 2.346], "birefringence": 0.0, "reflectance_below_the_gap": 0.162, "electronic_polarisability_Å3_per_formula_unit": 19.0, "electronic_permittivity_tensor": [[5.5, 0, 0], [0, 5.5, 0], [0, 0, 5.5]], "born_charges_e": [{"site": "Ba", "mean": 2.82}, {"site": "Co", "mean": 3.03}, {"site": "Re", "mean": 6.91}, {"site": "O", "mean": -2.6, "tensor": [[-4.24, 0, 0], [0, -1.78, 0], [0, 0, -1.78]]}]}, "ground_state": {"method": "r²SCAN+U", "program": "dft", "energy_above_hull_meV_per_atom": 12, "magnetic_order": "ferrimagnetic"}, "notes_on_the_results": {"notes": ["Where the gap without exact exchange is narrow or closed, as it is here, HSE06's electronic permittivity can be far off.", "The remaining notes are on the crystal's structure and ground state.", "The lowest calculated mixture of competing phases rests on the fitted energy of Co, with which that metal's compounds are usually off by 0.1 eV for each of its atoms, and seldom by over 0.3. Alloys and other metal-rich compounds of Co are left out in r²SCAN+U, and one of them might lower the mixture.", "The crystal has moments on Re, which has no U, and in our tests on such compounds so narrow a gap in r²SCAN+U was typically a seventh of HSE06's."]}, "run_times": {"this_property": ["HSE06 single point (10 atoms, 4×4×4 k-mesh, spin-polarised): 2.0 min on 16 vCPUs (Intel Xeon).", "HSE06 DFPT permittivity and Born charges with their ground state (10 atoms, 4×4×4 k-mesh, further k-points of its own for the field's response, spin-polarised): 1.8 min on 32 vCPUs (Intel Xeon).", "Together these used 87 vCPU-minutes."]}}